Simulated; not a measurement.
{"material": "amorphous Sb₃₃As₂₉S₃₈", "family": "infrared chalcogenide glasses", "design": {"base": "S", "second": "Sb", "second_percent": 33, "third": "As", "third_percent": 29, "fourth": null, "fourth_percent": 0}, "nominal_atomic_percent": {"As": 29.0, "S": 38.0, "Sb": 33.0}, "method": "One cell of this glass, which learned potentials quenched from the melt and DFT then relaxed. One cell's values scatter about the glass's. The melts were cooled under a load, which was chosen to bring six trial glasses near their measured densities. So fast a quench leaves more disorder than a real glass has, and the composition may really crystallise or unmix. VASP then calculated the cells in r²SCAN+rVV10 at one k-point, without spin. A cell counts as relaxed if no force is over 0.15 eV/Å. A learned potential proposes how the ions follow a strain or a field, and directions in which it slides are pinned. That can leave one cell's modulus a fifth too high. The moduli are Voigt's averages, an upper bound. Neighbours are counted within 0.4 Å of the sum of their covalent radii but not across four-membered rings, and their means are over the atoms. The mean bond length averages each kind of bond's median. The formation energy is from the elements' crystals and molecules, whose runs had their own cutoff and k-meshes, with no correction. The electrons' responses are plain r²SCAN's. The spectrum is of independent electrons on a finer mesh, with the empty bands raised by HSE06's shift. Tauc's line is fitted where α is 100,000 to 400,000 per cm. The index is at 1550 nm, from that spectrum alone. The index leaves out the defects' absorption, below the Tauc gap or under 0.25 eV in r²SCAN. A nearly gapless cell's index can be a fifth from the others'.", "check_against_measurements": {"summary": "Against measurements on chalcogenide films and glasses, this method's mean error, and its root-mean-square error in a change, were: density 3% low and 4% (32 cases, and 1 with no value); Young's modulus 14% low and 20% (32 cases); index 7% high and 11% (18 cases); dielectric constant κ 4% high and 24% (8 cases, and 2 with no value); Tauc gap 22% low and 29% (27 cases). Over amorphous materials of all sorts, they were 1% high and 2% for 50 bond lengths, and 1% high and 13% for 53 coordination numbers. Between like materials the Tauc gap did no better than predicting no change. There were too few cases to judge dielectric constant κ. No formation energy or thermal conductivity was compared.", "properties": {"density": {"bar": "met", "least_change_taken_as_resolved": "10%"}, "Young's modulus": {"bar": "missed, with an error in a change of 20%, against a bar of 13% and 44% for predicting no change", "least_change_taken_as_resolved": "22%"}, "refractive index": {"bar": "missed, with an error in a change of 11%, against a bar of 3.5% and 22% for predicting no change", "least_change_taken_as_resolved": "13%"}, "mean bond length": {"bar": "missed, with an error in a change of 2.7% among films, against a bar of 2% and 22% for predicting no change", "least_change_taken_as_resolved": "4%"}, "mean coordination number": {"bar": "missed, with an error in a change of 13% (15% among films), against a bar of 10% and 69% for predicting no change", "least_change_taken_as_resolved": "17%"}}, "failed": {"Tauc gap, between like materials": "an error in a change of 29%, against a bar of 9% and 24% for predicting no change"}}, "atoms_in_the_cell": {"As": 29, "S": 38, "Sb": 33}, "density_g_per_cm3": 4.371, "youngs_modulus_gpa": 18.985, "mean_coordination": 2.66, "mean_bond_length_angstrom": 2.531, "formation_energy_ev_per_atom": -0.061, "static_dielectric_constant": 19.507, "refractive_index": 3.265, "tauc_gap_ev": 1.212, "bulk_modulus_gpa": 15.388, "shear_modulus_gpa": 7.334, "electronic_dielectric_constant": 9.778, "hse06_gap_between_levels_at_gamma_ev": 1.041, "failures": [], "structure_from_the_learned_potential": {"cubic_cell_side_angstrom": 13.946, "positions_angstrom": {"As": [[13.068, 11.737, 2.491], [6.546, 10.458, 7.674], [3.253, 0.315, 6.34], [2.296, 12.427, 11.417], [0.176, 13.577, 8.426], [3.594, 13.045, 8.429], [1.204, 10.661, 10.072], [12.336, 13.561, 1.057], [11.419, 8.758, 9.021], [11.785, 9.052, 6.586], [12.658, 5.13, 2.888], [10.791, 8.066, 1.509], [11.436, 7.073, 3.685], [1.648, 11.68, 7.819], [12.983, 11.771, 9.656], [8.769, 4.406, 2.615], [11.689, 2.066, 3.432], [12.483, 3.806, 4.978], [8.868, 2.528, 4.874], [2.047, 0.379, 9.899], [9.086, 12.735, 3.708], [4.182, 2.48, 6.895], [9.343, 6.002, 4.401], [7.851, 8.012, 2.681], [10.244, 4.268, 5.938], [7.583, 9.269, 12.804], [6.542, 13.011, 7.558], [4.533, 11.445, 0.286], [10.977, 3.749, 1.68]], "S": [[12.394, 5.107, 10.807], [1.897, 8.636, 13.328], [12.938, 8.408, 0.874], [1.769, 3.687, 4.274], [4.865, 2.712, 11.925], [11.359, 11.027, 12.952], [4.281, 6.4, 11.469], [9.284, 9.421, 8.881], [2.257, 9.393, 3.022], [8.634, 13.085, 13.674], [6.342, 12.815, 11.112], [7.584, 10.077, 5.666], [10.537, 7.892, 11.992], [6.181, 7.286, 8.67], [5.222, 4.646, 3.847], [4.566, 7.275, 1.306], [13.349, 2.652, 13.159], [0.713, 13.003, 12.882], [0.348, 6.405, 5.46], [10.983, 1.837, 8.176], [4.454, 9.942, 7.007], [3.557, 5.87, 6.881], [3.756, 1.834, 1.064], [2.615, 12.899, 2.93], [7.567, 1.963, 9.441], [5.757, 10.836, 2.097], [10.997, 6.638, 8.157], [11.918, 11.248, 6.083], [6.388, 0.826, 4.211], [0.446, 7.386, 8.962], [7.147, 4.477, 7.351], [7.153, 2.487, 0.97], [10.158, 2.517, 11.692], [2.18, 4.617, 13.771], [4.76, 10.171, 10.473], [1.817, 3.808, 10.35], [8.857, 12.996, 7.333], [7.502, 5.05, 11.34]], "Sb": [[6.835, 2.002, 6.604], [12.364, 13.027, 11.938], [0.017, 1.429, 2.23], [12.497, 2.651, 10.881], [1.999, 11.12, 1.282], [5.088, 3.776, 0.26], [2.054, 7.448, 1.479], [8.897, 8.263, 6.671], [1.839, 5.921, 11.691], [4.849, 9.173, 12.772], [5.756, 0.351, 1.005], [7.041, 0.904, 12.456], [5.266, 12.834, 5.137], [9.564, 0.419, 9.435], [5.264, 8.531, 3.246], [10.947, 10.826, 3.813], [4.027, 2.543, 4.189], [9.115, 3.902, 9.835], [13.095, 5.355, 8.47], [10.411, 6.114, 13.692], [5.388, 4.547, 10.189], [3.99, 8.381, 8.969], [5.932, 6.321, 6.327], [10.307, 0.371, 5.543], [9.853, 0.387, 1.765], [8.204, 10.211, 1.232], [0.565, 8.426, 6.703], [12.693, 9.001, 12.431], [0.504, 13.308, 4.206], [2.752, 5.864, 4.543], [7.714, 6.154, 0.755], [8.382, 11.555, 11.6], [1.823, 2.467, 12.473]]}}, "structure_relaxed_by_dft": {"cubic_cell_side_angstrom": 14.12, "positions_angstrom": {"As": [[13.199, 11.915, 2.237], [6.478, 10.489, 7.57], [3.442, 0.244, 6.464], [2.363, 12.486, 11.623], [0.362, 13.667, 8.552], [3.805, 13.112, 8.585], [1.343, 10.719, 10.207], [12.316, 13.751, 0.865], [11.612, 9.019, 8.952], [12.108, 9.248, 6.53], [12.819, 5.153, 2.822], [10.936, 8.127, 1.52], [11.65, 7.1, 3.659], [1.836, 11.732, 7.955], [13.332, 11.814, 9.693], [8.909, 4.467, 2.731], [11.861, 2.093, 3.466], [12.734, 3.854, 4.941], [9.104, 2.538, 5.055], [2.251, 0.262, 10.061], [9.334, 12.948, 3.773], [4.332, 2.441, 7.034], [9.527, 6.102, 4.457], [7.975, 8.029, 2.645], [10.507, 4.364, 6.006], [7.835, 9.628, 12.917], [6.843, 13.535, 7.563], [4.714, 11.541, 0.246], [11.067, 3.744, 1.727]], "S": [[12.364, 5.11, 10.865], [1.929, 8.616, 13.627], [13.076, 8.419, 0.79], [1.958, 3.878, 4.254], [4.783, 2.643, 11.978], [11.467, 11.138, 13.074], [4.215, 6.37, 11.685], [9.579, 9.972, 8.919], [2.417, 9.547, 3.051], [8.304, 13.266, 0.17], [6.265, 13.055, 11.369], [7.593, 10.318, 5.571], [10.64, 7.861, 12.132], [6.157, 7.113, 9.108], [5.54, 4.85, 4.245], [4.636, 7.25, 1.428], [13.363, 2.682, 13.249], [0.66, 13.071, 12.965], [0.316, 6.533, 5.618], [11.211, 1.939, 8.223], [4.464, 9.571, 7.161], [3.567, 5.766, 7.171], [3.551, 2.057, 1.116], [2.703, 13.018, 2.845], [7.771, 1.956, 9.424], [5.927, 10.91, 2.071], [10.971, 6.931, 8.184], [12.363, 11.443, 5.99], [6.609, 0.883, 4.279], [0.301, 7.452, 9.14], [7.254, 4.545, 7.533], [6.932, 2.599, 1.053], [10.305, 2.395, 11.651], [2.033, 4.623, 13.949], [4.882, 10.236, 10.652], [1.685, 3.796, 10.537], [9.075, 13.239, 7.299], [7.579, 4.929, 11.516]], "Sb": [[6.977, 1.979, 6.644], [12.516, 13.06, 11.949], [13.974, 1.409, 2.037], [12.684, 2.667, 10.887], [2.163, 11.176, 1.211], [4.937, 3.85, 0.078], [2.147, 7.517, 1.614], [8.346, 8.628, 7.236], [1.765, 5.921, 11.854], [5.164, 9.275, 12.941], [5.508, 0.501, 1.055], [6.743, 1.095, 12.657], [5.529, 13.055, 5.235], [9.821, 0.501, 9.509], [5.419, 8.613, 3.263], [11.215, 11.045, 3.817], [4.204, 2.785, 4.351], [9.231, 3.938, 9.918], [12.992, 5.537, 8.527], [10.503, 6.16, 13.911], [5.51, 4.806, 10.147], [4.017, 8.31, 9.35], [5.894, 6.228, 6.434], [10.618, 0.395, 5.578], [9.877, 0.403, 1.727], [8.378, 10.29, 1.289], [0.602, 8.567, 6.93], [12.751, 9.055, 12.567], [0.504, 13.429, 3.938], [2.659, 6.101, 4.879], [7.801, 6.127, 0.803], [8.423, 12.107, 11.997], [1.693, 2.471, 12.68]]}}, "run_times": ["melt and quench on a learned NEP in LAMMPS, and an anneal on PET-MAD-S 1.6, 6 runs (100 atoms): 1,299 to 1,650 s each on 4 vCPUs (AMD EPYC).", "r²SCAN+rVV10 relaxation in VASP, 6 runs (100 atoms): 637 to 1,317 s each on 16 vCPUs (AMD EPYC, Intel Xeon).", "r²SCAN response to a field in VASP, 4 runs (100 atoms): 1,075 to 4,819 s each on 16 vCPUs (AMD EPYC, Intel Xeon).", "r²SCAN+rVV10 force constants in VASP, 4 runs (100 atoms): 522 to 773 s each on 16 vCPUs (AMD EPYC).", "r²SCAN+rVV10 elastic constants in VASP, 6 runs (100 atoms): 693 to 1,270 s each on 16 vCPUs (AMD EPYC, Intel Xeon).", "HSE06 levels in VASP, 4 runs (100 atoms): 178 to 269 s each on 16 vCPUs (AMD EPYC, Intel Xeon).", "r²SCAN optical spectrum in VASP, 4 runs (100 atoms): 422 to 880 s each on 16 vCPUs (AMD EPYC, Intel Xeon)."]}